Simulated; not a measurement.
{"formula": "Y2Te5", "space_group": "Cmcm", "property": "relaxed structure and formation energy", "method": {"name": "r²SCAN+rVV10", "program": "dft", "known_error": "On layered crystals in our tests, it missed measured formation enthalpies by 0.08 eV per atom and volumes by 1.9% on average. Its competing phases and elements may have used any of our builds. Put on one zero, their energies agreed within 0.13 meV per atom in nine of ten, but about one magnetic run in fifty ended in another state."}, "notes": ["A learned potential took the relaxation's first steps, and DFT finished it. No distortion of lower symmetry was looked for, except any that an order of spins or orbitals brings, so the crystal may be unstable against one.", "The values with spin–orbit coupling rest on a further run, with no atom moved. All the others leave it out.", "The hull is built from a list of measured and predicted phases of these elements, in the same method. Most of those were relaxed by a learned potential and then loosely by DFT, which in a few left the potential's cell as it was.", "In our tests the cohesive energies of 22 transition metals missed by 0.4 eV per atom on average, and a compound carries its elements' errors in proportion.", "The states at the Fermi level are averaged over about 0.1 eV.", "A label such as Y1 counts that element's sites, in the structure's order.", "The formation energy is relative to hcp Y (ferromagnetic in r²SCAN+rVV10, unlike the real metal; the moments lower that metal by about 40 meV per Y atom) and trigonal Te.", "Our list of phases has no other structure of this formula, so none was compared."], "values": {"formation_energy_eV_per_atom": -1.213, "energy_above_hull_meV_per_atom": 12, "cohesive_energy_eV_per_atom": 4.24, "band_gap_eV": 0.0, "states_at_fermi_level_per_eV_per_atom": 0.16, "unenhanced_sommerfeld_coefficient_mJ_per_K2_per_mol_of_atoms": 0.37, "density_g_per_cm3": 6.55, "volume_Å3_per_atom": 29.55, "magnetic_order": "none", "formation_energy_with_spin_orbit_eV_per_atom": -1.206, "band_gap_with_spin_orbit_eV": 0.0, "states_at_fermi_level_with_spin_orbit_per_eV_per_atom": 0.16, "dimensions_of_bonding": 2, "is_polar": false, "nearest_neighbours_Å": {"Te–Te": 3.08, "Y–Te": 3.13}, "neighbours": {"Y1 and Y2": "9 Te at 3.13 to 3.32 Å", "Te1 and Te2": "5 Y at 3.13 to 3.23 Å", "Te3 and Te5": "4 Te at 3.08 Å and 2 Y at 3.28 Å", "Te4": "4 Te at 3.08 Å and 4 Y (2 at 3.31 and 2 at 3.32 Å)"}, "lowest_mixture_of_other_formulas": [{"formula": "YTe3", "space_group": "Cmcm", "share_of_atoms": 0.762, "formation_energy_eV_per_atom": -1.081, "structure_is_from": "the Materials Project"}, {"formula": "Y2Te3", "space_group": "Fddd", "share_of_atoms": 0.238, "formation_energy_eV_per_atom": -1.685, "structure_is_from": "the Materials Project"}], "energy_above_that_mixture_meV_per_atom": 12}, "structure": {"cell": {"a": 4.364, "b": 43.56, "c": 4.352}, "sites": [["Y", "4c", 0, 0.099, 0.25], ["Y", "4c", 0, 0.3072, 0.25], ["Te", "4c", 0, 0.1732, 0.25], ["Te", "4c", 0, 0.379, 0.25], ["Te", "4c", 0, 0.5429, 0.25], ["Te", "4c", 0, 0.7502, 0.25], ["Te", "4c", 0, 0.9572, 0.25]], "relaxed_in": "r²SCAN+rVV10", "before_relaxation": {"source": "a calculated one, made by putting other elements into a structure from the Materials Project or the Crystallography Open Database and relaxing it with the learned potential PET-OMat", "space_group": "Cmcm", "cell": {"a": 4.385, "b": 44.481, "c": 4.388}, "sites": [["Y", "4c", 0, 0.1022, 0.25], ["Y", "4c", 0, 0.3054, 0.25], ["Te", "4c", 0, 0.1751, 0.25], ["Te", "4c", 0, 0.3762, 0.25], ["Te", "4c", 0, 0.5476, 0.25], ["Te", "4c", 0, 0.75, 0.25], ["Te", "4c", 0, 0.9525, 0.25]]}}, "notes_on_the_results": {"notes": ["Through its 9 Te, Y1 shares faces with 4 Y, edges with 4 Y, and corners with 4 Y. Through its 9 Te, Y2 shares faces with 4 Y, edges with 8 Y, and corners with 4 Y.", "The strongest bonds, judged by their lengths, form layers, and the shortest contact between those is Te–Te at 4.32 Å.", "No lower state came from starting with parallel spins."]}, "run_times": {"relaxation_and_ground_state": ["The learned potential PET-MAD, first guess at the structure, which DFT may not use (14 atoms): 15 s on 4 vCPUs (AMD EPYC).", "r²SCAN+rVV10 single point, 4 runs (14 atoms): from 21 s (72 k-points, spin-polarised, light settings) to 53 s (72 k-points, light settings) on 4 vCPUs, summing to 2.4 min.", "r²SCAN+rVV10 relaxation, 2 runs (14 atoms): 51 s (90 k-points, 9 steps) and 84 s (240 k-points, 5 steps) on 4 vCPUs.", "r²SCAN+rVV10 single point with band energies (14 atoms, 108 k-points, bands at 120 k-points): 1.7 min on 4 vCPUs (Intel Xeon Platinum 8488C).", "r²SCAN+rVV10 single point with density of states (14 atoms, 63 k-points, 504-point k-mesh for the density of states): 19 s on 16 vCPUs (AMD EPYC).", "r²SCAN+rVV10+SOC single point with density of states (14 atoms, 63 k-points, 504-point k-mesh for the density of states): 69 s on 16 vCPUs (Intel Xeon).", "Together these used 50 vCPU-minutes."]}}